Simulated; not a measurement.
{"formula": "Ag6Mo10O33", "space_group": "P-1", "property": "point defect", "of": {"defect": "O vacancy", "site": ["O", "2i", 0.1054, 0.6686, 0.0218]}, "method": {"name": "HSE06 supercell at one k-point, with the atoms held where r²SCAN left them after a search in PBEsol, and corrected for its size", "program": "VASP 6.6.1, with our DFT code for the band gap and the permittivities, and pydefect 0.10.1 for the correction", "known_error": "Seven anion vacancies' levels were 0.5 eV from measured ones on average."}, "notes": ["In such a compound of Mo, HSE06's gap may be too wide as well as too narrow, and the levels' depths err with it.", "The remaining notes are on the crystal's structure and ground state.", "r²SCAN puts Cu's and Ag's filled d levels too high, so such a compound's gap is typically 0.8 to 1.5 eV too narrow, and can close."], "caution": "Some of these results are doubtful; see the notes after them.", "structure": {"cell": {"a": 7.527, "b": 8.18, "c": 11.269, "alpha": 83.68, "beta": 77.36, "gamma": 74.75}, "sites": [["Ag", "2i", 0.1606, 0.478, 0.2098], ["Ag", "2i", 0.347, 0.0146, 0.2474], ["Ag", "2i", 0.494, 0.4472, 0.7621], ["Mo", "2i", 0.0678, 0.7647, 0.5074], ["Mo", "2i", 0.1505, 0.2041, 0.97], ["Mo", "2i", 0.182, -0.0007, 0.6842], ["Mo", "2i", 0.2904, 0.797, 0.9836], ["Mo", "2i", 0.4348, 0.2281, 0.4922], ["O", "1a", 0, 0, 0], ["O", "2i", 0.0302, 0.0115, 0.3764], ["O", "2i", 0.0373, 0.6201, 0.6264], ["O", "2i", 0.0993, 0.1713, 0.7742], ["O", "2i", 0.1054, 0.6686, 0.0218], ["O", "2i", 0.1787, 0.2122, 0.1181], ["O", "2i", 0.1778, 0.6512, 0.3814], ["O", "2i", 0.1864, 0.1756, 0.5188], ["O", "2i", 0.215, 0.8273, 0.7879], ["O", "2i", 0.2574, 0.3539, 0.8887], ["O", "2i", 0.2937, 0.8242, 0.5303], ["O", "2i", 0.327, 0.8006, 0.1301], ["O", "2i", 0.3484, 0.0065, 0.9208], ["O", "2i", 0.3915, 0.3826, 0.5917], ["O", "2i", 0.4049, 0.3306, 0.3531], ["O", "2i", 0.4432, 0.0148, 0.6216], ["O", "2i", 0.4839, 0.6509, 0.9147]], "relaxed_in": "r²SCAN", "starting_structure": "a calculated one from the Materials Project"}, "values": {"host_band_gap_eV": 3.12, "stable_charges": [2, 0], "further_charges_may_be_stable": true, "transition_levels": [{"charges": "+2/0", "above_valence_band_eV": 2.1, "below_conduction_band_eV": 1.02}]}, "ground_state": {"method": "r²SCAN", "program": "our DFT code", "energy_above_hull_meV_per_atom": 15, "magnetic_order": "none"}, "notes_on_the_results": {"notes": ["Charges from +2 to 0 were calculated, in a supercell of 98 atoms whose images lie 9.5 Å apart. There, at one mean-value k-point, away from Γ, VASP relaxed nine defect structures with PBEsol, and then, with r²SCAN, the best at each charge that the defect held. A relaxation stops, often at its first step in the second functional, once it is predicted to gain under 4 meV more in the first or 8 meV in the second, and that gain is counted. One that runs out of steps may have up to 50 meV left. The size correction (after Kumagai and Oba) uses a static permittivity of 12 to 30 by axis. Of three sites it is on the one that is lowest at a charge of +2, by 0.77 and 0.82 eV in PBEsol. Its other charges were started only there, and on another site its levels may differ. Of the 17 sites that O has, only three were calculated.", "VASP then ran HSE06 on three of the defect's structures and on the perfect cell, with the atoms held. Those are the states that were stable in r²SCAN or might become so, and the hybrid hasn't tested any other charge. The valence-band top is the perfect cell's highest level, moved by r²SCAN's step from its k-point to the true top, and the gap of 3.1 eV is HSE06's by our DFT code.", "As the Fermi level rises through the gap, the defect's charge goes from +2 to 0. (+2/0) lies 2.10 eV above the valence-band top and 1.02 eV below the conduction-band bottom. It takes more than one electron at once (negative U), and there the charge +1 lies 0.18 eV higher. No negative state was found to be stable in the gap.", "Counting from the valence-band top, the study from r²SCAN's energies, in the same gap, has (+2/+1) at 2.11 eV; (+1/0) at 2.16 eV. That study's energy at a charge of +1 isn't plain r²SCAN's, whose self-interaction tends to spread a carrier. The trapped electron's energy is taken from its orbital, as calculated in the same structure without that carrier.", "At a charge of +2, one O atom nearby moves 2.4 Å, into the empty site (so that the vacancy is then on that atom's site), and then has 2 Mo at 1.88 Å. At a charge of 0, its 2 nearest Mo (at first 1.91 Å away) move about 0.15 Å inwards.", "At a charge of +1, HSE06 leaves a force of 1.0 eV/Å, net of any in the perfect cell, on an atom of a localised state that misses being stable by 0.18 eV, so that state might gain up to some tenths of an eV by relaxing. With self-interaction taken out, the study in r²SCAN traps an electron 1.01 eV from the conduction-band bottom, at a charge of +1. Methods can differ by half an eV or more on such a carrier, even on one structure.", "No run was made at a negative charge, since the search stops where PBEsol shows no level of the defect's own for more electrons, so such a state isn't ruled out.", "At a charge of +2 the vacancy has moved from the site that is named to a neighbouring one, which may be of another kind. Only the nearest neighbours are listed, so longer bonds may be left out."]}, "run_times": {"this_property": ["Our DFT code, r²SCAN single point (49 atoms, 18 k-points): 11 s on 16 vCPUs (AMD EPYC).", "Our DFT code, HSE06 single point with band energies (49 atoms, 18 k-points, bands at 4 k-points): 8.1 min on 32 vCPUs (AMD EPYC).", "Our DFT code, r²SCAN single point with band energies (49 atoms, 32 k-points, bands at 4 k-points): 18 s on 16 vCPUs (AMD EPYC).", "Our DFT code, r²SCAN DFPT Γ-point phonons, permittivity and Born charges with their ground state (49 atoms, 32 k-points, further k-points of its own for the field's response): 8.8 min on 16 vCPUs (AMD EPYC).", "Our DFT code, r²SCAN DFPT Γ-point phonons with their ground state (49 atoms, 96 k-points): 34 min on 16 vCPUs (AMD EPYC).", "pydefect, finite-size charge corrections, 17 runs: 2 to 12 s each on 4 vCPUs, summing to 75 s.", "Its runs, timed or not, include those on the perfect crystal, and the semilocal search for the defect's structures."]}}